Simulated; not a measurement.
{"formula": "ScCoCuSi2", "space_group": "I-4m2", "property": "plasma frequency and Fermi velocity", "method": {"name": "r²SCAN", "program": "The DFT code and BoltzTraP2 26.3.1", "known_error": "In our tests on 28 metals, its plasma frequencies missed the measured ones by 13% in the median and were mostly too high, most of all in the magnets Fe and FeSn, at 1.7 and 2.6 times the measured."}, "notes": ["BoltzTraP2 interpolated the bands from 264 irreducible k-points. The sums over the Fermi surface are at 300 K, without spin–orbit coupling. The plasma frequency is Drude's, unscreened. All electrons are taken to have one mean free path λ, which isn't calculated. Correlations that make electrons heavier are left out.", "These are the figures of the magnetic order that is given, and can change much with that order.", "The remaining notes are on the crystal's structure and ground state.", "r²SCAN puts the magnetic metals Cr, Fe and Co too low in energy beside many of their compounds, so one that has been made can seem unstable, most of all where that element is among its competing phases.", "r²SCAN can give a metal moments that are too large, or that the real one lacks, and can choose the wrong order."], "structure": {"cell": {"a": 3.778, "c": 9.868}, "sites": [["Sc", "2a", 0, 0, 0], ["Co", "2c", 0, 0.5, 0.25], ["Cu", "2d", 0, 0.5, 0.75], ["Si", "4e", 0, 0, 0.3829]], "relaxed_in": "r²SCAN", "starting_structure": "a calculated one from the Alexandria database"}, "values": {"plasma_frequency_eV": 4.34, "rms_fermi_velocity_1e5_m_per_s": 5.81, "resistivity_times_mean_free_path_1e-16_ohm_m2": 16.5, "lowest_plasma_frequency_eV": 3.99, "highest_plasma_frequency_eV": 4.96, "resistivity_times_mean_free_path_along_best_axis_1e-16_ohm_m2": 12.9, "resistivity_times_mean_free_path_along_worst_axis_1e-16_ohm_m2": 19.2, "spin_polarisation_of_current_percent": 57}, "ground_state": {"method": "r²SCAN", "program": "dft", "energy_above_hull_meV_per_atom": 60, "magnetic_order": "ferromagnetic"}, "notes_on_the_results": {"notes": ["The plasma frequency is 3.99 eV in the ab plane and 4.96 along c, with a root mean square of 4.34.", "The resistivity times λ is 19.2 × 10⁻¹⁶ Ω m² in the ab plane and 12.9 along c, with a harmonic mean of 16.5.", "The mean plasma frequency is 3.85 eV for the majority spin and 2.01 eV for the minority spin, which add in squares. In these sums the two spins have 0.15 and 0.15 states per eV and atom, with root-mean-square velocities of 7.20 and 3.84 × 10⁵ m/s. With one relaxation time, the current's spin polarisation is 57%, in favour of the majority spin."]}, "run_times": {"this_property": ["r²SCAN single point with band energies (5 atoms, 1,568 k-points, bands at 100 k-points, spin-polarised): 40 s on 4 vCPUs (Intel Xeon).", "r²SCAN single point with band energies, 2 runs (5 atoms, 1,568 k-points, spin-polarised): 14 s (bands at 264 k-points) and 17 s (bands at 320 k-points) on 16 vCPUs (AMD EPYC).", "BoltzTraP2, band interpolation and Boltzmann transport, 2 runs (5 atoms, 6 bands): 10 s (100 irreducible k-points) and 10 s (264 irreducible k-points) on 4 vCPUs (Intel Xeon).", "Together these used 12 vCPU-minutes."]}}